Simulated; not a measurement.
{"formula": "NbSeCl3", "space_group": "P2/c", "property": "band gap", "method": {"name": "HSE06, without phonons or spin–orbit coupling, but for the values that name the coupling", "program": "dft", "known_error": "We have no test on such crystals, and in our tests on other compounds of early transition metals HSE06 was usually wider than the measured gap, mostly an edge of absorption, by 0.4 to 1.0 eV."}, "notes": ["Coordinates of k are in the reciprocal axes of the conventional cell."], "structure": {"cell": {"a": 6.255, "b": 6.715, "c": 11.932, "beta": 98.67}, "sites": [["Nb", "4g", 0.0732, 0.145, 0.1459], ["Se", "4g", 0.1719, 0.429, 0.3016], ["Cl", "4g", 0.1563, 0.1793, 0.5446], ["Cl", "4g", 0.2508, 0.0507, 0.8046], ["Cl", "4g", 0.3612, 0.2905, 0.0673]], "relaxed_in": "r²SCAN+rVV10", "starting_structure": "a measured one from the Crystallography Open Database"}, "values": {"band_gap_eV": 1.81, "gap_type": "indirect", "valence_top_at": "zone-boundary point k = (0, 0.5, 0)", "conduction_bottom_at": "zone-boundary point k = (0.5, 0.5, 0)", "least_direct_gap_eV": 1.94, "least_direct_gap_at": "zone-boundary point k = (0.5, 0.5, 0)", "band_gap_with_spin_orbit_eV": 1.81}, "ground_state": {"method": "r²SCAN+rVV10", "program": "dft", "energy_above_hull_meV_per_atom": 0, "band_gap_eV": 1.02, "magnetic_order": "none"}, "notes_on_the_results": {"notes": ["Spin–orbit coupling doesn't change the gap in r²SCAN on this structure, and so is taken not to change HSE06's."]}, "run_times": {"this_property": ["HSE06 single point with band energies (20 atoms, 36 k-points, bands at 6 k-points): 41 s on 32 vCPUs (AMD EPYC).", "r²SCAN single point (20 atoms, 24 k-points): 12 s on 4 vCPUs (AMD EPYC).", "r²SCAN single point (20 atoms, 90 k-points): 11 s on 16 vCPUs (AMD EPYC).", "r²SCAN single point with band energies, 2 runs (20 atoms, 24 k-points): 15 s (bands at 33 k-points) and 19 s (bands at 76 k-points) on 16 vCPUs (AMD EPYC).", "r²SCAN single point with band energies (20 atoms, 24 k-points, bands at 8 k-points): 16 s on 4 vCPUs (AMD EPYC).", "r²SCAN+SOC single point with band energies (20 atoms, 24 k-points, with a search for the band edges over many further k-points): 24 s on 16 vCPUs (AMD EPYC).", "Together these used 42 vCPU-minutes.", "Of these, the runs added for a study of the band edges with spin–orbit coupling (methods run: r²SCAN, r²SCAN+SOC) used 20 vCPU-minutes.", "A calculation may also rest on runs that weren't added for it."]}}